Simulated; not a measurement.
{"material": "amorphous SiO₂/largely crystalline HfO₂ with an oxide layer of 75% Tc and 25% Ge", "family": "dipole layers between amorphous silica and largely crystalline hafnia", "design": {"dopant": "Ge", "codopant": "Tc", "share": 75}, "added_cations_1e14_per_cm2": {"Ge": 1.81, "Tc": 5.44}, "method": "Learned potentials made this structure. NEP89 quenched the two films, and PET-MAD relaxed them, and then, with every mass set to 25 u, melted the middle of the stack at 5000 K, held it at 3200 K for 4.5 ps, cooled it to 1400 K in 9 ps and then to 100 K, and relaxed it. r²SCAN at 500 eV (PAW, Γ point, dipole correction) then relaxed it for up to 12 steps, towards 0.12 eV/Å. Atoms tagged 0 stayed where the potentials put them, and those tagged 2 moved as one body. The undoped stacks' and crystalline oxides' values were calculated beforehand in the DFT code, with the same PAW files. A threshold shift is the vacuum step of a blank, which is the same stack with a layer of HfO₂, less this stack's. In trials with Tc alone, no chain of bonds joined the silica to the hafnia in 8 of 11 cells. The shift of such a cell is that of two separate faces with the oxide between them, and not of a bonded gate stack.", "check_against_measurements": "This method missed its check: for six elements, differences between mean shifts were 0.32 V off, where 0.25 was allowed and predicting no change gives 0.44. That supports a large change's direction, and not its size. The other quantities are unchecked. No measured shift was compared for Ge. No measured shift was compared for Tc.", "limits": "There is no silicon channel, gate metal or fixed charge, and the layer was put at the interface by hand. The potentials have no explicit long-range electrostatics. PET-MAD's energies favour large dipoles more than r²SCAN's do, so it probably exaggerates differences between layers. The slab's free faces can set its gap. The melt's height is fixed by an assumed volume for each oxide, which the added thickness mostly repeats.", "note": "This is one small glass. Its step scatters from glass to glass by 0.6 to 1.2 V, depending on the layer, so only the mean of many is a prediction. A state's shares are as the DFT code divides it among the atoms, and another division would give other shares.", "zero_of_the_shifts": "The blank only adds HfO₂ to HfO₂, which should shift nothing, yet its vacuum step lies 0.26 ± 0.05 V from that of the stack with no layer, for an unknown cause. So the zero of these shifts is unsure by about that much, and those from the blank were mostly more negative than the measured ones.", "r2SCAN": {"vacuum_step_hafnia_less_silica_eV": -0.87, "slab_gap_eV": 1.321, "highest_filled_state_shares": {"O": 0.95, "Si": 0.0, "Hf": 0.05, "Ge": 0.0, "Tc": 0.0}, "lowest_empty_state_shares": {"O": 0.47, "Si": 0.0, "Hf": 0.03, "Ge": 0.0, "Tc": 0.5}, "threshold_shift_V": -0.701, "largest_force_left_eV_per_angstrom": 0.092, "dopants": {"Ge": {"effective_coordination_number": 3.98, "oxygen_bond_angstrom": 1.755, "share_of_its_oxygens_on_Si": 0.14, "share_of_its_oxygens_on_Hf": 0.71}, "Tc": {"effective_coordination_number": 3.95, "oxygen_bond_angstrom": 1.731, "share_of_its_oxygens_on_Si": 0.08, "share_of_its_oxygens_on_Hf": 0.56}}, "Si_O_Si_bridges": 45, "oxygens_on_one_Si": 6, "O_O_bonds": 0}, "structure_from_the_learned_potentials": {"cell_angstrom": [10.5, 10.5, 31.0], "elements": "O Si Si O O Si Si O O Si O O O O O O Si Si O O O O O Si O O O O O Si O O Si Si Si O O O O O Si O Si O O Si O Si O O O O O O Si Si Si O Si O Si O O O O O Si Si Si O O O O O O O Hf O O Hf Hf O Hf O Hf O O Hf O O O Hf O O Hf O Hf O O Hf O O O O Hf O O O Hf Hf O O O Hf O Hf O Hf O O O Hf O Hf O Hf O O O Hf O O Hf O O Hf O Hf O O O Hf O O O Ge O O O O Tc O O Tc O O O O O Tc Tc O O Tc Tc O O O O O O O O O O O Ge", "tags": "011101101001001000001100111100000101100011010011010001100011010011011000122121121211212112122221111211222212211222212111211221121211122122112122111111111111111111111111111111111", "positions_angstrom": [[3.617, 1.126, 7.142], [0.283, 0.994, 11.366], [8.074, 0.762, 11.648], [8.044, 0.832, 10.009], [2.63, 7.328, 5.315], [6.975, 5.6, 11.504], [3.116, 1.423, 11.208], [6.095, 4.151, 5.552], [10.079, 7.935, 13.204], [1.507, 3.139, 5.938], [9.418, 0.23, 5.769], [2.203, 8.403, 9.819], [2.141, 4.634, 5.699], [0.182, 6.115, 5.761], [6.075, 2.789, 9.885], [10.441, 2.784, 5.605], [6.279, 2.517, 5.742], [1.749, 6.162, 6.091], [7.219, 9.412, 6.62], [8.988, 1.961, 7.692], [3.394, 10.348, 11.435], [0.841, 5.623, 13.361], [2.459, 2.173, 5.041], [8.832, 9.543, 6.721], [6.393, 4.164, 12.006], [4.632, 8.24, 10.869], [9.262, 7.993, 10.579], [2.542, 8.051, 12.408], [9.32, 8.074, 6.325], [2.61, 7.685, 8.41], [4.846, 8.746, 6.082], [6.202, 2.205, 7.341], [6.778, 5.261, 6.542], [9.599, 8.824, 11.97], [9.443, 6.507, 6.697], [0.088, 1.244, 9.754], [6.752, 1.538, 12.15], [1.699, 2.822, 7.533], [9.465, 6.393, 8.328], [7.808, 2.2, 5.29], [7.377, 6.473, 14.391], [6.023, 6.18, 10.325], [3.26, 8.761, 5.858], [0.508, 6.151, 10.416], [5.09, 1.649, 5.026], [9.194, 1.832, 6.067], [2.943, 1.629, 9.623], [3.147, 8.81, 11.083], [9.324, 9.931, 8.22], [8.437, 5.52, 10.741], [3.969, 6.852, 8.724], [2.619, 8.9, 7.336], [6.53, 4.688, 8.042], [1.121, 9.904, 18.08], [5.864, 2.725, 11.484], [3.077, 2.262, 8.169], [6.088, 8.315, 6.988], [6.265, 6.781, 6.498], [9.456, 6.528, 9.956], [1.665, 1.665, 11.886], [3.602, 1.123, 5.511], [4.307, 2.344, 11.798], [8.343, 5.433, 6.198], [1.749, 6.509, 7.698], [8.231, 9.728, 12.154], [0.948, 0.88, 20.105], [5.746, 3.326, 8.419], [9.237, 0.9, 8.914], [5.204, 7.367, 9.648], [5.972, 8.356, 8.621], [3.092, 10.142, 5.008], [4.138, 3.494, 8.269], [6.554, 9.519, 22.316], [0.053, 7.915, 23.968], [0.102, 9.666, 25.923], [9.417, 2.773, 21.589], [1.468, 9.664, 24.448], [9.138, 5.31, 21.774], [1.835, 10.129, 14.274], [6.716, 2.658, 24.467], [5.272, 7.888, 21.752], [5.305, 0.912, 23.978], [10.107, 6.774, 14.962], [6.23, 6.168, 22.393], [9.308, 4.408, 25.559], [1.075, 6.199, 22.332], [8.16, 9.662, 25.988], [0.311, 8.013, 21.863], [0.747, 4.4, 20.338], [7.828, 4.407, 24.18], [1.84, 6.647, 18.416], [6.716, 6.158, 24.466], [2.903, 9.662, 25.983], [8.162, 6.162, 25.988], [1.467, 2.663, 24.446], [8.648, 5.483, 14.514], [7.867, 9.49, 20.387], [2.749, 3.941, 18.358], [4.427, 6.439, 17.605], [6.72, 9.66, 24.462], [9.306, 9.969, 21.663], [1.224, 2.794, 22.4], [5.346, 2.658, 25.939], [5.301, 4.407, 23.98], [1.466, 6.164, 24.448], [2.582, 7.915, 24.164], [6.743, 7.782, 20.293], [7.831, 7.91, 24.175], [9.306, 7.91, 25.558], [7.963, 6.143, 19.739], [9.815, 5.972, 18.712], [5.302, 7.903, 23.98], [8.161, 2.657, 25.992], [9.308, 0.911, 25.557], [5.347, 6.156, 25.939], [2.654, 10.151, 19.998], [0.051, 4.413, 23.967], [5.444, 0.721, 21.741], [3.603, 8.935, 18.747], [1.6, 1.382, 16.174], [0.104, 2.664, 25.924], [8.203, 9.238, 16.53], [5.17, 1.2, 15.222], [4.05, 4.412, 25.561], [5.346, 9.66, 25.93], [5.665, 4.344, 21.717], [7.014, 4.555, 20.349], [2.585, 0.912, 24.162], [4.085, 9.56, 21.467], [4.05, 7.911, 25.561], [4.088, 6.803, 20.504], [8.794, 9.204, 18.586], [0.836, 4.868, 17.967], [2.581, 4.416, 24.164], [0.102, 6.162, 25.925], [0.118, 0.966, 21.835], [0.056, 0.918, 23.966], [4.051, 0.91, 25.559], [6.278, 2.565, 22.329], [5.226, 2.746, 18.367], [7.833, 0.91, 24.172], [0.04, 7.998, 18.64], [2.904, 2.663, 25.975], [2.904, 6.165, 25.98], [7.802, 0.076, 14.91], [3.491, 7.206, 18.88], [9.66, 0.631, 16.91], [6.693, 0.538, 20.246], [9.443, 1.522, 12.124], [3.858, 1.385, 20.614], [0.694, 1.086, 17.535], [2.72, 4.747, 11.517], [9.982, 8.052, 16.628], [10.464, 4.206, 21.824], [6.448, 8.505, 17.0], [6.962, 0.615, 17.334], [1.776, 7.499, 15.13], [0.315, 9.88, 11.604], [7.362, 2.836, 15.624], [3.767, 2.746, 19.154], [2.584, 8.645, 14.147], [6.96, 6.562, 12.805], [8.109, 7.828, 14.983], [6.771, 1.265, 15.742], [1.089, 5.071, 11.763], [1.325, 9.787, 22.361], [2.868, 1.316, 18.493], [4.071, 3.821, 20.616], [1.336, 8.478, 20.196], [0.38, 2.757, 18.12], [0.459, 5.339, 16.181], [6.073, 6.185, 15.323], [7.23, 6.08, 17.958], [0.171, 3.706, 11.53], [4.165, 8.794, 14.666], [9.372, 7.642, 20.502], [6.004, 6.821, 16.973]]}, "structure_after_r2SCAN": {"cell_angstrom": [10.5, 10.5, 31.0], "elements": "O Si Si O O Si Si O O Si O O O O O O Si Si O O O O O Si O O O O O Si O O Si Si Si O O O O O Si O Si O O Si O Si O O O O O O Si Si Si O Si O Si O O O O O Si Si Si O O O O O O O Hf O O Hf Hf O Hf O Hf O O Hf O O O Hf O O Hf O Hf O O Hf O O O O Hf O O O Hf Hf O O O Hf O Hf O Hf O O O Hf O Hf O Hf O O O Hf O O Hf O O Hf O Hf O O O Hf O O O Ge O O O O Tc O O Tc O O O O O Tc Tc O O Tc Tc O O O O O O O O O O O Ge", "tags": "011101101001001000001100111100000101100011010011010001100011010011011000122121121211212112122221111211222212211222212111211221121211122122112122111111111111111111111111111111111", "positions_angstrom": [[3.617, 1.126, 7.142], [0.237, 1.008, 11.343], [8.019, 0.774, 11.616], [8.011, 0.853, 9.981], [2.63, 7.328, 5.315], [6.898, 5.601, 11.443], [3.08, 1.419, 11.197], [6.095, 4.151, 5.552], [9.982, 7.966, 13.104], [1.507, 3.139, 5.938], [9.418, 0.23, 5.769], [2.201, 8.386, 9.828], [2.141, 4.634, 5.699], [0.182, 6.115, 5.761], [6.068, 2.794, 9.884], [10.441, 2.784, 5.605], [6.279, 2.517, 5.742], [1.749, 6.162, 6.091], [7.219, 9.412, 6.62], [8.988, 1.961, 7.692], [3.357, 10.344, 11.446], [0.775, 5.732, 13.407], [2.459, 2.173, 5.041], [8.832, 9.543, 6.721], [6.334, 4.181, 11.999], [4.621, 8.229, 10.873], [9.205, 7.989, 10.502], [2.521, 8.061, 12.435], [9.32, 8.074, 6.325], [2.61, 7.685, 8.41], [4.846, 8.746, 6.082], [6.202, 2.205, 7.341], [6.778, 5.261, 6.542], [9.52, 8.85, 11.865], [9.443, 6.507, 6.697], [0.053, 1.296, 9.743], [6.71, 1.555, 12.134], [1.699, 2.822, 7.533], [9.465, 6.393, 8.328], [7.808, 2.2, 5.29], [7.106, 6.632, 14.243], [5.971, 6.124, 10.23], [3.26, 8.761, 5.858], [0.442, 6.091, 10.465], [5.09, 1.649, 5.026], [9.194, 1.832, 6.067], [2.929, 1.604, 9.609], [3.137, 8.8, 11.096], [9.324, 9.931, 8.22], [8.383, 5.514, 10.731], [3.969, 6.852, 8.724], [2.619, 8.9, 7.336], [6.53, 4.688, 8.042], [0.728, 10.12, 17.826], [5.819, 2.738, 11.473], [3.077, 2.262, 8.169], [6.088, 8.315, 6.988], [6.265, 6.781, 6.498], [9.416, 6.504, 9.946], [1.622, 1.675, 11.854], [3.602, 1.123, 5.511], [4.268, 2.347, 11.778], [8.343, 5.433, 6.198], [1.749, 6.509, 7.698], [8.152, 9.729, 12.077], [0.56, 1.074, 19.934], [5.746, 3.326, 8.419], [9.219, 0.904, 8.906], [5.193, 7.373, 9.638], [5.972, 8.356, 8.621], [3.092, 10.142, 5.008], [4.138, 3.494, 8.269], [6.062, 9.714, 22.086], [-0.48, 8.108, 23.752], [-0.431, 9.859, 25.707], [8.892, 2.949, 21.398], [0.935, 9.857, 24.232], [8.669, 5.525, 21.563], [1.572, 10.202, 14.096], [6.184, 2.85, 24.251], [4.799, 8.086, 21.521], [4.772, 1.105, 23.762], [9.834, 6.909, 14.867], [5.74, 6.372, 22.176], [8.775, 4.602, 25.343], [0.616, 6.378, 22.112], [7.628, 9.855, 25.772], [-0.133, 8.164, 21.65], [0.199, 4.543, 20.108], [7.295, 4.6, 23.964], [1.407, 6.819, 18.229], [6.184, 6.352, 24.25], [2.37, 9.855, 25.767], [7.629, 6.355, 25.772], [0.934, 2.856, 24.23], [8.366, 5.637, 14.423], [7.386, 9.705, 20.123], [2.33, 4.129, 18.081], [3.996, 6.665, 17.319], [6.187, 9.852, 24.246], [8.783, 10.257, 21.383], [0.735, 3.005, 22.173], [4.814, 2.851, 25.723], [4.768, 4.6, 23.764], [0.934, 6.357, 24.232], [2.05, 8.108, 23.948], [6.286, 7.977, 20.072], [7.298, 8.102, 23.959], [8.774, 8.104, 25.342], [7.511, 6.343, 19.552], [9.365, 6.181, 18.521], [4.769, 8.096, 23.764], [7.628, 2.85, 25.776], [8.776, 1.104, 25.341], [4.814, 6.349, 25.723], [2.22, 10.362, 19.721], [-0.482, 4.606, 23.751], [4.969, 0.918, 21.506], [3.15, 9.118, 18.471], [1.256, 1.55, 15.856], [-0.429, 2.857, 25.708], [7.849, 9.428, 16.295], [4.812, 1.571, 15.068], [3.517, 4.605, 25.344], [4.813, 9.853, 25.713], [5.194, 4.548, 21.498], [6.577, 4.747, 20.168], [2.052, 1.105, 23.946], [3.608, 9.758, 21.213], [3.517, 8.104, 25.344], [3.661, 6.984, 20.243], [8.396, 9.416, 18.362], [0.404, 5.025, 17.839], [2.048, 4.609, 23.948], [-0.43, 6.355, 25.709], [-0.331, 1.126, 21.624], [-0.477, 1.11, 23.75], [3.518, 1.104, 25.343], [5.767, 2.761, 22.105], [4.799, 2.925, 18.126], [7.301, 1.103, 23.956], [-0.393, 8.172, 18.462], [2.371, 2.856, 25.759], [2.371, 6.358, 25.764], [7.334, 0.229, 14.686], [3.065, 7.393, 18.625], [9.297, 0.768, 16.527], [6.189, 0.731, 19.996], [9.394, 1.496, 12.119], [3.407, 1.588, 20.358], [0.31, 1.252, 17.186], [2.591, 4.635, 11.598], [9.636, 8.245, 16.45], [9.934, 4.352, 21.615], [6.106, 8.69, 16.78], [6.638, 0.847, 17.132], [1.536, 7.649, 15.144], [0.251, 9.886, 11.519], [7.113, 3.027, 15.392], [3.332, 2.941, 18.898], [2.381, 8.746, 14.142], [6.776, 6.664, 12.645], [7.824, 8.008, 14.772], [6.427, 1.502, 15.544], [0.988, 5.05, 11.858], [0.806, 9.96, 22.17], [2.458, 1.508, 18.205], [3.64, 4.021, 20.343], [0.889, 8.688, 19.985], [-0.026, 2.888, 17.826], [0.123, 5.457, 16.04], [5.758, 6.381, 15.114], [6.765, 6.242, 17.778], [0.011, 3.712, 11.753], [3.905, 8.999, 14.771], [8.909, 7.855, 20.315], [5.605, 7.023, 16.754]]}, "run_times": ["melt and quench of 2 cells with the learned potential PET-MAD, 64 runs (177 atoms): 2,318 to 9,558 s each on 4 vCPUs (AMD EPYC, Intel Xeon).", "r²SCAN relaxation, 124 runs (177 atoms): 171 to 2,116 s each on 16 vCPUs (AMD EPYC, Intel Xeon).", "HSE06 single point, 3 runs (177 atoms): 938 to 993 s each on 16 vCPUs (AMD EPYC)."]}